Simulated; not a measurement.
{"formula": "ThC2", "space_group": "C2/c", "property": "relaxed structure and ground state", "method": {"name": "OFR2", "program": "VASP 6.6.1", "in_general": "The crystal is relaxed with density functional theory in VASP, a plane-wave PAW code, using OFR2, a meta-GGA functional that takes the density's Laplacian in place of the orbitals' kinetic energy, with spin. DFT starts from a learned potential's guess (PET-MAD or PET-OMat) where that lies near the starting structure, and from the starting structure too where the guess goes far. A few collinear magnetic orders are tried wherever a moment survives, and the relaxation keeps the starting symmetry unless such an order lowers it. All this is at 0 K, for perfectly ordered crystals, without zero-point energy, spin–orbit coupling, a Hubbard U or long-range dispersion forces. VASP gives the energies, forces and stresses, and our own optimiser moves the atoms and the cell, with the stress corrected for the finite cutoff. In our tests 14 of 17 magnets with up to four atoms gave a result, for 4 to 38 core-hours each, and most larger ones hadn't after three hours on 16 CPUs. Its stress missed its energy's slope by enough to move the volumes of elemental H, Mn and Fe by 4 to 5%, and its forces on Zr were noisy by up to 0.08 eV/Å. Two elements that it doesn't take here converged in it to energies that seem too low by over 0.1 eV per atom, and a compound could do the same.", "caveats": ["In our tests this functional took one or more elements, which it isn't run on, to energies that seem too low by over 0.1 eV per atom. A compound could do the same."]}, "notes": ["Thorium has no stable isotope, so this crystal is radioactive."], "values": {"volume_Å3_per_atom": 15.31, "density_g_per_cm3": 9.26, "formation_energy_eV_per_atom": -0.394, "band_gap_eV": 0.0, "magnetic_order": "none"}, "structure": {"cell": {"a": 6.683, "b": 4.228, "c": 6.689, "beta": 103.63}, "sites": [["Th", "4e", 0, 0.2045, 0.25], ["C", "8f", 0.198, 0.3696, 0.9463]], "relaxed_in": "OFR2", "starting_structure": "a calculated one from the Materials Project", "before_relaxation": {"space_group": "C2/c", "cell": {"a": 6.728, "b": 4.269, "c": 6.728, "beta": 103.74}, "sites": [["Th", "4e", 0, 0.2111, 0.25], ["C", "8f", 0.1994, 0.3677, 0.9469]]}}, "notes_on_the_results": {"notes": ["Relaxed ThC₂: space group C2/c, 6 atoms in the primitive cell, 15.31 Å³ per atom, 9.26 g/cm³", "Neighbours: Th has 10 C at 2.43 to 2.92 Å and 6 Th (2 at 3.77 and 4 at 3.95 Å). C has 1 C at 1.34 Å and 5 Th at 2.43 to 2.92 Å.", "Formation energy: −0.394 eV per atom, from fcc Th (space group Fm-3m) and graphite (space group P6_3/mmc).", "Magnetism: no moments. No lower state came from starting with parallel spins.", "Band gap (OFR2): none, so it is a metal. The density of states at the Fermi level, averaged over about 0.1 eV, is 0.36 per eV per atom."]}, "run_times": {"this_calculation": ["VASP, OFR2 single point, 3 runs (6 atoms, light settings): from 64 s (256 k-points) to 2.8 min (256 k-points, spin-polarised) on 4 vCPUs (AMD EPYC), summing to 5.5 min.", "VASP, OFR2 single point (6 atoms, 500 k-points): 2.0 min on 16 vCPUs (Intel Xeon).", "The learned potential PET-OMat, finite-difference Hessian to precondition DFT's relaxation, 2 runs (6 atoms): 8 to 9 s each on 4 vCPUs.", "VASP, OFR2 relaxation, 2 runs (6 atoms): 4.8 min (500 k-points, 3 steps) and 5.7 min (240 k-points, 5 steps) on 16 vCPUs (AMD EPYC).", "VASP, OFR2 single point with band energies (6 atoms, 500 k-points, bands at 356 k-points): 2.8 min on 16 vCPUs (AMD EPYC).", "Together these used 4.5 vCPU-hours."]}}